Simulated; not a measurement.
{"film": "amorphous In–Ga oxide (In:Ga = 3:1)", "defect": "an oxygen vacancy", "method": "Plane-wave PAW DFT in VASP 6.6.1, with the potentials In_d, Ga_d_GW, Zn, O and H, at 450 eV, in a periodic amorphous cell of about 72 metal atoms, made self-consistent at the one k-point (¼, ¼, ¼). Each run begins with a rough one in PBEsol, which in a charged cell gives a BRMIX warning, as it starts from neutral atoms. Every run is a single point at a structure that r²SCAN relaxed in our DFT code, in a cell that a learned potential had quenched. A defect's structure is a minimum from a search about one site. It needn't be the lowest there, nor its charge the stable one. The cell has one defect for about 100 O, and a uniform background cancels any charge. Its O are matched to the perfect film's by the least movement, which also names any vacant site, and a distance from the defect is from the nearest of that site and its H. The O K edge is the absorption of X-rays by one O's 1s electron, in the dipole approximation, as the mean of three polarisations. The cell is made self-consistent, without spin, with a whole 1s electron or half of one taken from that O and from the cell, in the meta-GGA r²SCAN or LAK. With that density held, the empty levels are found at four special k-points. A line's energy is its level, plus the cost in total energy of the whole hole in the same functional, plus one constant for each method, which puts crystalline ZnO's highest peak at 537.6 eV, the median of seven published spectra, which span 1.1 eV. Lines are Gaussians, 1 eV wide at half height, and there are no vibrations or excitations of a second electron. Everything is for 528 to 548 eV. The edge is where the cross-section first reaches 0.25 Mb, the mean energy is weighted by it, and a peak is a maximum that stands out by 3% of the highest. An initial-state shift is the depth of r²SCAN's 1s level with no hole, less the mean in the perfect cell. For that, the levels of the half of the atoms that lie furthest from the defect are aligned with the perfect cell's. The O is the hydroxyl's, or at a vacancy the one within 4 Å whose level the vacancy changes most, up or down. It's compared with the O at the same site of the perfect film. A film's spectrum would be the mean over all its O. In, Ga and Zn count as bonded to O within 2.65, 2.35 and 2.5 Å, and to H within 2.45, 2.2 and 2.25, and H to O within 1.3.", "film's_making": "The film is modelled by 8 cubic, periodic and stoichiometric cells of 180 atoms, with no surface and no hydrogen of their own. A learned potential cooled each from a melt, at 10 K/ps from 1,900 to 700 K, at no pressure. r²SCAN relaxed the cells to zero pressure, though a cube keeps a shear stress of about 1 GPa, and aged them: it put a vacancy (neutral, and +2) or a proton at each O, or a hydride beside each metal atom, relaxed, undid that and relaxed again, and kept any form that was over 0.04 eV lower with no O–O or metal–metal bond. A wider search can still find lower ones. A sputtered or ALD film isn't made so, and its structure may differ.", "known_errors": "At three sites in r²SCAN with a whole hole, a 3×3×3 mesh in place of the four k-points changed the cross-section by 1% on average, and moved the edge and peaks by at most 0.1 eV, though a faint peak can come or go. No larger cell was tried, and no second code has repeated a spectrum.", "lab_check": "Six measured peaks of crystalline β-Ga₂O₃, In₂O₃ and Mg(OH)₂ were compared with our nearest ones. On the scale that we had fixed beforehand, from the highest peaks of ZnO and MgO, r²SCAN's with a whole hole were 1.0 eV off on average, or 30% of the peaks' spacing, which misses our bar of 15%. That matched different peaks of MgO, so after seeing the spectra we set the scale here on ZnO alone. On it the miss is 0.5 eV (15%) with a whole hole in either functional, which is no fresh test. Half a hole does as well on the oxides, but gives no separate first peak in the hydroxide. The heights weren't checked, and we found no measured spectrum of a film like these or of a defect.", "series": "O K edges: oxygen vacancies in amorphous In–Ga oxide (In:Ga = 3:1)", "cell": {"name": "cell 5, site 78", "atoms_with_no_defect": "In54 Ga18 O108", "side_Å": 13.21, "film's_density_g/cm³": 6.51}, "charge": "0", "metals_about_the_vacant_site_in_the_perfect_film": "In3Ga", "atoms_within_4_Å_of_the_defect_or_described_below,_by_their_numbers_in_this_cell,_xyz_in_Å": "the vacant site: 0.00 0.00 0.00; In 11: -1.30 -1.24 0.03; In 38: 1.04 -0.66 -1.53; Ga 67: 1.20 1.04 1.37; O 112: 0.16 2.16 0.22; O 145: 2.54 0.40 0.00; O 77: 0.01 0.37 2.67; In 41: -1.93 1.86 -0.28; O 110: -2.56 0.26 0.91; O 132: 0.26 -2.73 -0.70; O 149: -1.49 1.47 -2.28; O 160: 2.27 -0.51 2.45; O 155: -2.52 -1.57 -1.63; O 148: 1.93 1.06 -2.64; O 137: -0.10 -1.56 -3.25; Ga 66: 3.47 -0.89 1.04; Ga 64: 0.75 -1.29 3.45; O 105: -2.35 -2.68 1.25; In 7: -1.89 -0.43 -3.30; O 86: 2.66 -1.58 -2.35; O 92: 2.33 2.36 2.08", "about_this_form": ["In r²SCAN this form's highest filled level lies over the conduction edge or within 0.3 eV of it, so in a larger cell the band may take its electrons."], "O": "atom 112", "is": "the most changed O within 4 Å", "neighbours_(and_how_many_O_each_metal_has)": "Ga at 1.91 Å (5 O), In at 2.07 Å (5 O), In at 2.17 Å (5 O)", "from_the_defect_Å": 2.17, "in_the_perfect_film": "Ga at 1.95 Å (6 O), In at 2.00 Å (4 O), In at 2.08 Å (5 O)", "moved_from_there_Å": 0.41, "initial-state_shift_in_r²SCAN_eV": 0.28, "of_which_the_change_from_the_perfect_film_eV": 0.34, "absorption_in_the_perfect_film": {"cross-section_in_Mb_at_every_0.5_eV_from_528_eV": {"r²SCAN, whole hole": "0.00 0.00 0.00 0.00 0.02 0.08 0.19 0.36 0.57 0.64 0.58 0.57 0.63 0.74 0.81 0.80 0.73 0.66 0.58 0.56 0.59 0.62 0.60 0.58 0.62 0.65 0.56 0.47 0.42 0.37 0.37 0.40 0.44 0.44 0.41 0.38 0.36 0.33 0.34 0.35 0.36", "r²SCAN, half a hole": "0.00 0.00 0.00 0.01 0.04 0.10 0.20 0.37 0.56 0.66 0.66 0.65 0.63 0.72 0.86 0.87 0.81 0.77 0.73 0.72 0.75 0.75 0.69 0.67 0.74 0.78 0.72 0.63 0.52 0.44 0.43 0.47 0.52 0.52 0.49 0.45 0.40 0.40 0.39 0.38 0.40", "LAK, whole hole": "0.00 0.00 0.00 0.00 0.03 0.11 0.21 0.38 0.55 0.60 0.55 0.55 0.62 0.74 0.83 0.82 0.73 0.63 0.53 0.52 0.56 0.58 0.56 0.54 0.57 0.62 0.55 0.46 0.42 0.38 0.37 0.40 0.44 0.44 0.39 0.37 0.34 0.32 0.33 0.34 0.35"}, "peaks_in_eV_(and_Mb)": {"r²SCAN, whole hole": "532.4 (0.64), 535.2 (0.81), 538.5 (0.62), 540.4 (0.66), 544.3 (0.45)", "r²SCAN, half a hole": "532.6 (0.67), 535.2 (0.88), 538.2 (0.75), 540.4 (0.78), 544.2 (0.53)", "LAK, whole hole": "532.4 (0.60), 535.1 (0.84), 538.4 (0.58), 540.5 (0.62), 544.2 (0.44)"}, "edge_eV": {"r²SCAN, whole hole": 531.22, "r²SCAN, half a hole": 531.17, "LAK, whole hole": 531.13}, "mean_energy_eV": {"r²SCAN, whole hole": 538.61, "r²SCAN, half a hole": 538.77, "LAK, whole hole": 538.56}}, "absorption_with_the_defect": {"cross-section_in_Mb_at_every_0.5_eV_from_528_eV": {"r²SCAN, whole hole": "0.00 0.00 0.00 0.00 0.01 0.10 0.28 0.37 0.51 0.69 0.81 0.79 0.66 0.58 0.55 0.62 0.73 0.76 0.69 0.65 0.67 0.71 0.73 0.71 0.69 0.65 0.61 0.56 0.46 0.37 0.36 0.34 0.29 0.26 0.24 0.25 0.27 0.28 0.26 0.25 0.28", "r²SCAN, half a hole": "0.00 0.00 0.00 0.01 0.06 0.17 0.27 0.40 0.57 0.71 0.83 0.84 0.73 0.65 0.67 0.72 0.77 0.77 0.76 0.78 0.83 0.86 0.85 0.85 0.85 0.86 0.86 0.72 0.55 0.49 0.47 0.41 0.35 0.31 0.30 0.32 0.32 0.30 0.28 0.28 0.33", "LAK, whole hole": "0.00 0.00 0.00 0.00 0.02 0.14 0.31 0.37 0.49 0.67 0.78 0.77 0.65 0.57 0.54 0.62 0.73 0.75 0.67 0.63 0.64 0.68 0.69 0.67 0.66 0.63 0.59 0.55 0.45 0.36 0.35 0.34 0.29 0.25 0.23 0.24 0.26 0.27 0.26 0.25 0.27"}, "peaks_in_eV_(and_Mb)": {"r²SCAN, whole hole": "533.2 (0.82), 536.4 (0.77), 538.9 (0.73), 546.3 (0.28)", "r²SCAN, half a hole": "533.3 (0.86), 540.8 (0.87)", "LAK, whole hole": "533.2 (0.80), 536.3 (0.76), 538.8 (0.69)"}, "edge_eV": {"r²SCAN, whole hole": 530.92, "r²SCAN, half a hole": 530.89, "LAK, whole hole": 530.8}, "mean_energy_eV": {"r²SCAN, whole hole": 538.15, "r²SCAN, half a hole": 538.32, "LAK, whole hole": 538.11}}, "change_from_the_perfect_film_eV": {"edge": {"r²SCAN, whole hole": -0.3, "r²SCAN, half a hole": -0.29, "LAK, whole hole": -0.33}, "mean energy": {"r²SCAN, whole hole": -0.46, "r²SCAN, half a hole": -0.45, "LAK, whole hole": -0.45}}, "run_times": ["r²SCAN ground state, with core levels and field gradients, in VASP, 2 runs (179 to 180 atoms): 562 to 658 s each on 16 vCPUs (AMD EPYC).", "r²SCAN single point with a core hole, and its absorption at that density, in VASP, 2 runs (179 to 180 atoms): 2,519 to 3,517 s each on 16 vCPUs (AMD EPYC).", "r²SCAN single point with half a core hole, and its absorption at that density, in VASP, 2 runs (179 to 180 atoms): 2,598 to 2,717 s each on 16 vCPUs (AMD EPYC, Intel Xeon).", "LAK single point with a core hole, and its absorption at that density, in VASP, 2 runs (179 to 180 atoms): 2,674 to 2,807 s each on 16 vCPUs (AMD EPYC, Intel Xeon).", "LAK ground state, with core levels and field gradients, in VASP, 2 runs (179 to 180 atoms): 850 to 1,102 s each on 16 vCPUs (AMD EPYC, Intel Xeon)."]}